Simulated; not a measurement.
{"formula": "RbPbScBr6", "space_group": "P-31c", "property": "refractive index and optical absorption", "method": {"name": "r²SCAN+rVV10 by independent particles, moved to HSE06's gap, without excitons, local fields, phonons or spin–orbit coupling", "program": "dft", "known_error": "In our tests on 54 crystals with direct gaps over 1.2 eV, it missed the refractive index measured below the gap by 3% on average, while Abbe numbers were about a quarter too high, and absorption near the edge was often only half the measured."}, "notes": ["If p, d or f levels of Pb form a band edge, spin–orbit coupling mixes them, which can brighten a weak or forbidden transition, though not one that parity forbids, and can shrink the spread between polarisations.", "The onsets share the error of HSE06's gap. In our tests on ten halides of Tl or Pb, HSE06 without spin–orbit coupling missed the measured gap by 0.3 eV on average, either way.", "In our tests on five halides of Tl or Pb, HSE06's gap with the coupling was 0.4 to 1.0 eV narrower than the measured one.", "Coordinates of k are in the reciprocal axes of the conventional cell.", "The remaining notes are on the crystal's structure and ground state.", "The gap of a halide in r²SCAN+rVV10 is typically 25 to 35% too narrow, by our tests.", "With spin–orbit coupling a gap in r²SCAN+rVV10 is usually too narrow, so it needn't be nearer the real one than the gap without."], "caution": "Some of these results are doubtful; see the notes after them.", "values": {"refractive_index_at_long_wavelengths": 1.88, "electronic_permittivity": 3.54, "refractive_index_at_589_nm": 1.95, "refractive_index_at_589_nm_by_polarisation": {"across c": 1.97, "along c": 1.89}, "birefringence_at_long_wavelengths": 0.07, "birefringence_at_589_nm": 0.087, "abbe_number": 19, "onset_of_direct_absorption_at_1_per_μm_eV": 4.29, "onset_above_band_gap_eV": 0.0, "onset_of_direct_absorption_at_10_per_μm_eV": 4.29, "direct_absorption_at_589_nm_per_μm": 0, "efficiency_of_an_ideal_solar_cell_0.5_μm_thick_by_direct_absorption_percent": 0.0}, "structure": {"cell": {"a": 7.457, "c": 13.78}, "sites": [["Rb", "2b", 0, 0, 0], ["Pb", "2c", "1/3", "2/3", 0.25], ["Sc", "2d", "2/3", "1/3", 0.25], ["Br", "12i", 0.036, 0.3905, 0.6358]], "relaxed_in": "r²SCAN+rVV10", "starting_structure": "a calculated one from the Alexandria database"}, "ground_state": {"method": "r²SCAN+rVV10", "program": "dft", "energy_above_hull_meV_per_atom": 41, "magnetic_order": "none"}, "notes_on_the_results": {"notes": ["Every transition is moved up by 0.87 eV, which makes the least direct gap 4.29 eV, as in HSE06. That is also its band gap.", "The transition across r²SCAN+rVV10's least direct gap, at a point near k = (0.41, −0.2, 0.03), is weak: its Kane energy 2|p|²/m is 0.90 eV, as a mean over polarisations (1.4 across c and 0.00 along c). That is summed over the 2 transitions within about 0.03 eV of the lowest. The first transition at that point whose mean Kane energy is 1 eV or more lies 1.41 eV higher. But absorption is strong just above that gap, so the transition across the least direct gap doesn't describe the edge.", "Some polarisation reaches 1 per μm at 4.29 eV, and at 4.42 eV all of them do, a spread of 0.13 eV. By axis, it is first reached at 4.29 eV across c and 4.42 eV along c.", "Up to 11 eV, the mean ε₂, smoothed by 0.1 eV, has peaks of 3.8 at 4.4 eV, 5.3 at 6.1 eV and 6.3 at 6.8 eV.", "Spin–orbit coupling, which is left out, narrows the least direct gap by 0.42 eV, and may move the onsets by as much."]}, "run_times": {"this_property": ["HSE06 single point with band energies (18 atoms, 12 k-points, bands at 4 k-points): 51 s on 16 vCPUs (Intel Xeon).", "r²SCAN+rVV10 single point with independent-particle optics (18 atoms, 32 k-points, 198 bands, k·p interpolation between the k-points): 2.7 min on 4 vCPUs (Intel Xeon).", "r²SCAN+rVV10 single point with independent-particle optics (18 atoms, 32 k-points, 1 k-point for the optics, 55 empty bands): 83 s on 4 vCPUs (Intel Xeon).", "Together these used 30 vCPU-minutes."]}}